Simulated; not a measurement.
{"formula": "Al2O3", "space_group": "Pna2_1", "property": "point defect", "of": {"defect": "Al vacancy", "site": ["Al", "4a", 0.177, 0.3476, 0.2007]}, "method": {"name": "r²SCAN supercell at one k-point, searched from several starting structures in PBEsol, corrected for its size, and set against HSE06's band edges", "program": "VASP 6.6.1, with our DFT code for the band edges and the permittivity, and pydefect 0.10.1 for the correction", "known_error": "This sort of defect wasn't checked systematically, but donors' levels deeper than 0.1 eV were 0.4 eV from measured ones on average, and anion vacancies' 0.6 eV, and localised holes were up to 0.8 eV too deep; formation energies were 0.5 eV off for Schottky and Frenkel pairs, nearly all in halides, and a like calculation of neutral oxygen vacancies was 0.8 eV off."}, "notes": ["At a charge of −1 or above, the vacancy's holes can bond the anions around it in many ways. So further starting structures brought those anions together, or moved one towards the empty site. The most promising new structures, if any, were also relaxed in r²SCAN, and count where it finds them clearly lower. A still lower one isn't ruled out.", "The remaining notes are on the crystal's structure and ground state.", "A real form can lie above another if it is made at high pressure or temperature. DFT can also misrank two forms, as r²SCAN puts rutile above anatase, and hcp Co above bcc.", "The gap in r²SCAN is typically 20 to 30% too narrow, by our tests."], "caution": "Some of these results are doubtful; see the notes after them.", "structure": {"cell": {"a": 4.837, "b": 8.312, "c": 8.937}, "sites": [["Al", "4a", 0.1732, 0.0305, 0], ["Al", "4a", 0.1837, 0.66, 0.0098], ["Al", "4a", 0.1861, 0.346, 0.7881], ["Al", "4a", 0.177, 0.3476, 0.2007], ["O", "4a", 0.0204, 0.8243, 0.1288], ["O", "4a", 0.0216, 0.4881, 0.6353], ["O", "4a", 0.0186, 0.1685, 0.1411], ["O", "4a", 0.1567, 0.6686, 0.3742], ["O", "4a", 0.157, 0.999, 0.4054], ["O", "4a", 0.1567, 0.3388, 0.3997]], "relaxed_in": "r²SCAN", "starting_structure": "a measured one from the Crystallography Open Database"}, "values": {"host_band_gap_eV": 7.0, "stable_charges": [2, 1, -2, -3], "transition_levels": [{"charges": "+2/+1", "above_valence_band_eV": 1.09, "below_conduction_band_eV": 5.91}, {"charges": "+1/-2", "above_valence_band_eV": null, "below_conduction_band_eV": null}, {"charges": "-2/-3", "above_valence_band_eV": 2.74, "below_conduction_band_eV": 4.26, "kind": "hole localised at the defect"}], "formation_energy_with_fermi_level_at_valence_band_top_eV": {"+2": 2.98, "+1": 4.07, "0": 6.18, "-1": 7.47, "-2": 8.16, "-3": 10.9}, "formation_energy_with_fermi_level_in_mid_gap_eV": 0.4, "growth_for_these_energies": {"favours_the_defect": "most", "chemical_potentials_from_elements_at_0_K_eV": {"Al": -6.56}, "in_equilibrium_with": ["O₂ gas at 1000 K and 1 bar"]}, "opposite_growth": {"chemical_potentials_from_elements_at_0_K_eV": {"Al": 0.0}, "in_equilibrium_with": ["elemental Al"], "adds_to_formation_energy_eV": 6.56}, "unpaired_electrons": {"+2": 1, "+1": 0, "-2": 1, "-3": 0}, "capture_of_a_carrier": {"charge_before": -2, "captures": "electron", "zero_phonon_line_eV": 4.26, "relaxation_energy_eV": 1.53, "mean_phonon_energy_meV": 74, "huang_rhys_factor": 20.6, "classical_barrier_to_nonradiative_capture_eV": 1.21, "emission_peak_if_radiative_eV": 2.73, "emission_width_at_300_K_eV": 0.84}}, "ground_state": {"method": "r²SCAN", "program": "our DFT code", "energy_above_hull_meV_per_atom": 25, "magnetic_order": "none"}, "notes_on_the_results": {"notes": ["Charges from +3 to −3 were calculated, in a supercell of 80 atoms whose images lie 9.6 Å apart. There, at one mean-value k-point, away from Γ, VASP relaxed 64 defect structures with PBEsol, and then, with r²SCAN, the best at each charge that the defect held. A relaxation stops, often at its first step in the second functional, once it is predicted to gain under 4 meV more in the first or 8 meV in the second, and that gain is counted. One that runs out of steps may have up to 50 meV left. The size correction (after Kumagai and Oba) uses a static permittivity of 11.0 to 11.5 by axis. Of three sites it is on the one that is lowest at a charge of −3, by 0.87 and 2.21 eV in PBEsol. Its other charges were started only there, and on another site its levels may differ. Of the four sites that Al has, only three were calculated.", "Aligned by the mean electrostatic potential, HSE06's valence-band top lies 0.92 eV below r²SCAN's, and its conduction-band bottom 0.08 eV above r²SCAN's, whose gap is 6.00 eV with the supercell's settings. Unless it is said below, a deep level stays put while those edges move, so its depth changes by that edge's shift.", "The level (+1/−2) isn't settled, since if the localised hole comes out too deep, it comes out too near the valence band. The crossing (+1/−3) doesn't depend on that, and lies 1.71 eV above the valence-band top. At the level (−2/−3) the hole is localised on a single O (one with 3 Al neighbours). Its energy is taken from the orbital that it empties, in the distorted cell with that orbital filled, since r²SCAN would spread it out, and moves with the valence-band top from r²SCAN to HSE06.", "At a charge of −3, one Al atom nearby moves 2.0 Å, to lie between two empty sites, and then has 6 O at 1.85 to 2.13 Å. At a charge of +1, one O atom nearby moves 1.7 Å, into the empty site, and then has 2 O at 1.47 Å. At a charge of +2, with one unpaired electron and 73% of the atoms' spin on two O, one O atom nearby moves 1.8 Å, into the empty site, and then has 2 O at 1.44 Å. At a charge of −2 the defect has the localised hole. 70% of its orbital is on one O, with 22% on another O nearby. The first O's 3 bonds to Al, of 1.80 to 1.87 Å, lengthen by between 0.08 and 0.14 Å.", "At a charge of −2 the defect can capture an electron from the conduction-band bottom, which frees 4.26 eV. The atoms then move, by 1.7 amu^½ Å in mass-weighted distance, and give 1.53 eV to phonons, so the emission peaks at 2.73 eV. Of that relaxation, 0.46 eV is the correction for the cell's size, mostly for the ions' polarisation beyond it. The motion and its forces are only those within the cell. By the forces that set off that motion, the phonons' mean energy is 74 meV, and so the Huang–Rhys factor is 21. That makes the band 0.79 eV wide at half its height in the cold, and 0.84 eV at 300 K. The two states' parabolas cross 1.2 eV up, which is the classical barrier to capture without light. Any error in HSE06's gap passes into these energies. Stiff modes rule the phonons' mean energy, so the Huang–Rhys factor is a lower bound. In our tests in GaN, this method's emission peaks were 0.15 to 0.9 eV too low.", "By this method a hole also traps itself in the perfect crystal, by 1.28 eV, so no more than the rest of its depth binds it to the defect.", "These numbers aren't settled, and are only for information. Counted from the valence-band top, the runs put the level (+1/−2) at 1.36 eV.", "O₂ is taken as no richer than at 1000 K and 1 bar, and all else is at 0 K. With the Fermi level less than 3.37 eV below the conduction-band bottom its energy is below zero, so it would form until it had pushed the Fermi level back.", "The size correction reaches 2.3 eV, so the energy at a charge of −3 is less sure. By this method, the last hole at a charge of +2 is bound hardly more deeply, if at all, than one that traps itself in the perfect crystal, which gains 1.28 eV with its self-interaction avoided. So it may belong or pass to the host, and that charge may not be stable. Only the nearest neighbours are listed, so longer bonds may be left out. HSE06 often makes so wide a gap too narrow, by a few tenths of an eV or, in the widest, by over 2 eV, so levels may lie further from one edge or both than is given, and one just inside the true gap may be missed. The edges' error also passes into the formation energies of charged states, and of those with a shallow or localised carrier.", "The remaining notes are on the crystal's structure and ground state.", "The crystal lies 25 meV per atom above another structure of this formula, a measured one (COD 2300448) in space group R-3c."]}, "run_times": {"this_property": ["Our DFT code, r²SCAN single point (40 atoms, 24 k-points): 17 s on 4 vCPUs (AMD EPYC).", "Our DFT code, HSE06 single point (40 atoms, 16 k-points): 67 s on 16 vCPUs (AMD EPYC).", "Our DFT code, r²SCAN single point with band energies (40 atoms, 54 k-points, bands at 4 k-points): 10 s on 16 vCPUs (AMD EPYC).", "Our DFT code, r²SCAN DFPT Γ-point phonons, permittivity and Born charges with their ground state (40 atoms, 24 k-points, further k-points of its own for the field's response): 94 s on 16 vCPUs (AMD EPYC).", "pydefect, finite-size charge corrections, 78 runs: 2 to 4 s each on 4 vCPUs, summing to 2.9 min.", "Its runs, timed or not, include those on the perfect crystal, and any on an element, but not those behind its hull of competing phases."]}}